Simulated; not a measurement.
{"title": "On amorphous HfOF₂, one Hf atom takes 1 hfac in exchange for the surface's halide", "sort": "ligand exchange", "process": "A model of a step in thermal atomic layer etching. Materials and reagents are varied systematically, so this pair needn't be a known or workable etch.", "surface": "amorphous HfOF₂. The reacting atom is one of the top Hf atoms, chosen for its bonds to F. As prepared it has 6 F as neighbours, of which 1 F is terminal. But the starting surface here is a rebuilt form that a search found, 0.24 eV below the prepared one in r²SCAN+rVV10, in which the Hf atom has moved 2.1 Å and has 6 F and 1 O as neighbours.", "notation": "Each energy is that of its equation's right side less the left, so it's negative where energy is released. What isn't in square brackets is a gas. hfac is hexafluoroacetylacetonate.", "series": [{"series": "On fluorides and fluorinated surfaces, a metal atom takes 1 hfac in exchange for the surface's halide", "what_changes": "the surface", "here": "amorphous HfOF₂"}, {"series": "On amorphous HfOF₂, one Hf atom takes 1 of an anionic ligand in exchange for the surface's halide", "what_changes": "the ligand", "here": "hfac"}, {"series": "On amorphous HfOF₂, one Hf atom takes one hfac after another", "what_changes": "their number", "here": 1}], "method": {"slab": "The slab is the lowest of 16 melts that were quenched within about 25 ps by the learned potential PET-MAD with D3(BJ). Both its sides were relaxed in r²SCAN+rVV10 before its lowest atoms were held. For this record DFT relaxed all but the 36 held atoms of the slab's 104 (Hf₂₆O₂₆F₅₂), in a periodic cell of 11.80 by 11.80 Å at 90° (1.39 nm²) that is 32.5 Å high.", "dft": "Plane-wave PAW DFT in our DFT code, with a cutoff of 570 eV (around which the plane waves fade out), the Γ point alone, Gaussian smearing of 0.02 eV and a dipole correction. Each gas is one molecule in a box, at the same cutoff. Structures were converged on r²SCAN+rVV10's own forces, to 0.03 eV/Å unless a doubt says otherwise, by our optimiser, in which a learned potential only chooses the next point. Each energy is then a single point with a search for lower electronic states, magnetic ones included. The values in HSE06-D3(BJ), rev-vdW-DF2, RPBE and ωB97M-V are such single points on r²SCAN+rVV10's structures, and not those methods' own minima or saddles. RPBE has no dispersion term, so can put a state that dispersion binds, as it does a large adsorbed molecule, far too high.", "search": "Each changed surface was searched with the potential PET-MAD-S 1.6, learned from r²SCAN without spin, with D3(BJ) added, in 144 to 624 relaxations from random starts, short hot dynamics, ligands placed anew and hops of anions. Only forms in which every ligand is whole and bonded to the reacting atom, and no other metal atom has moved by over 1.6 Å, were counted. Those counts include a deeper search, from new starts and with more moves of anions, for the surface without its Hf atom and 4 F. The vacancy was also searched without the limit on moves, which gained 0.1 eV at most. More starts were then made from these states' forms and their relatives' (with other ligands, or more or fewer, on this slab or a like one), and most were first relaxed and ranked with a second learned potential. Such a start led DFT to the given form of [the starting surface] and [the surface with 1 hfac on its Hf atom and 1 F fewer]. This record's counts and times leave out that ranking, and the starts that weren't kept. Molecules' shapes and spins were searched with the learned potential OrbMol-v2. DFT relaxed the lowest one or few of each, and its own lowest is given. A lower form may exist."}, "known_errors": ["This sort missed our check against the temperatures at which chlorosilanes and TiCl₄ begin to etch fluoride powders, which tests only an order. Over 17 cases, the energy of an atom's whole removal from one flat face in r²SCAN+rVV10 put 28 of 38 like pairs (74%) in the measured order, where the mark was 75% and chance gives 50%. Those cases rest on seven slabs, and no other ligand or sort of surface was tested.", "A search with twice the effort and another seed led DFT to a form of one of the changed surfaces over 0.1 eV lower in 11 of 46 repeated cases (by up to 1.33 eV). Those repeats were made without any deeper search. On halides, slabs with 1.5 to 2.1 times the atoms changed 12 cases' energies by 0.076 eV on average (2.1% of their mean size), and by at most 0.22. VASP, on the same structures and where it found the same total moments, changed 26 cases' energies by 0.035 eV on average (1.3% of their mean size), and by at most 0.18. A finer k-mesh changed 24 cases' energies by 0.007 eV on average (0.2% of their mean size), and by at most 0.08.", "With two or more ligands on the atom, one search alone can miss a far lower form. ", "Molecules and crystals passed our check of the changes between like cases, against measured or tabulated enthalpies, which include the vibrations that these energies lack. r²SCAN+rVV10's mean errors, with their shares of the enthalpies' mean size, were 0.17 eV (5%) for 19 sublimations of halides, 0.10 eV (9%) for 13 gaseous dimers and adducts, 0.31 eV (33%) for 9 gas reactions that each exchange two to four F for Cl (half of it from InF₃ alone) and 0.33 eV (35%) for 4 reactions that form gaseous acetylacetonates. In the first two groups its values mostly lie above the enthalpies. On r²SCAN+rVV10's structures the four shares were 4, 8, 50 and 52% in HSE06-D3(BJ); 11, 10, 39 and 46% in rev-vdW-DF2; 43, 42, 41 and 53% in RPBE; 4, 5, 35 and 24% in ωB97M-V.", "Energies are electronic ones, extrapolated to no smearing, with no zero-point, thermal or entropy terms and no spin–orbit coupling. They hold for this slab and coverage, and the slab's size wasn't varied for this case.", "These are differences between minima. No barrier was calculated, nor any decomposition of the ligands, and each gas is the one written molecule, though some would condense or form larger ones."], "doubts": ["An amorphous surface has many unlike sites, and this is one site of one small model."], "values": [{"quantity": "energy to take up the last ligand from its acid", "definition": "[the starting surface] + Hhfac → [the surface with 1 hfac on its Hf atom and 1 F fewer] + HF", "eV": {"r²SCAN+rVV10": -0.41, "HSE06-D3(BJ)": -0.45, "rev-vdW-DF2": -0.32, "RPBE": 0.06, "ωB97M-V": -0.45}, "agreement": "The 4 methods with dispersion agree on the sign, and span 0.13 eV, or 32% of r²SCAN+rVV10's value. RPBE, without dispersion, has the opposite sign to r²SCAN+rVV10."}, {"quantity": "energy for the atom to leave with its ligands", "definition": "[the surface with 1 hfac on its Hf atom and 1 F fewer] → [the surface without its Hf atom and 4 F] + HfF₃(hfac)", "eV": {"r²SCAN+rVV10": 3.47, "HSE06-D3(BJ)": 2.98, "rev-vdW-DF2": 2.56, "ωB97M-V": 3.56}}, {"quantity": "energy for the atom to leave as its plain halide", "definition": "[the starting surface] → [the surface without its Hf atom and 4 F] + HfF₄", "eV": {"r²SCAN+rVV10": 3.19, "HSE06-D3(BJ)": 2.64, "rev-vdW-DF2": 2.25, "ωB97M-V": 3.29}}, {"quantity": "energy of the whole removal from this site", "definition": "[the starting surface] + Hhfac → [the surface without its Hf atom and 4 F] + HfF₃(hfac) + HF", "eV": {"r²SCAN+rVV10": 3.06, "HSE06-D3(BJ)": 2.53, "rev-vdW-DF2": 2.24, "ωB97M-V": 3.11}}], "notes": ["With 1 hfac, 1 of the surface's own F has gone to a new site, and that state's energy includes this, on which the methods can differ much."], "states": {"about": "All of these are r²SCAN+rVV10's, unless a key names another method. An atom's number is its place in the cell, and a bonded neighbour is any atom within about 1.3 times the sum of the covalent radii. A slab's gap and edges are those of the whole thin slab at its k-points, surface states and underside included, so they aren't the material's own. Where a molecule has no bound empty level, its LUMO is a state of its box. The dipole is the whole cell's, and is positive where its positive end is on top. Numbers differ from state to state. Positions are those of the reacting atom, its ligands and their bonded neighbours, or of the atoms around a vacancy, with the vacuum along +z.", "each": [{"state": "the starting surface", "formula": "Hf₂₆O₂₆F₅₂", "other_starts_relaxed_by_dft_lie_higher_by_eV": [0.24], "bonded_neighbours_Å": {"Hf59": "F48 1.88, F13 2.02, F25 2.12, F28 2.12, F46 2.13, F42 2.18, O89 2.20"}, "bonds_that_tie_it_to_the_surface_Å": {"Hf59": [2.02, 2.12, 2.12, 2.13, 2.18, 2.2]}, "bader_charges_e": {"Hf59": 2.86}, "gap_eV": {"r²SCAN+rVV10": 4.99, "HSE06-D3(BJ)": 6.2}, "band_edges_from_the_vacuum_eV": {"r²SCAN+rVV10": {"highest_filled": -8.75, "lowest_empty": -3.75}, "HSE06-D3(BJ)": {"highest_filled": -9.54, "lowest_empty": -3.34}}, "dipole_e_Å": -0.16, "positions_Å": "F13 4.50 -0.51 15.27; F25 7.27 -3.07 15.65; F28 6.74 0.88 15.06; F42 4.94 -2.58 16.37; F46 8.11 -1.32 14.35; F48 6.92 -0.79 17.37; Hf59 6.40 -1.14 15.60; O89 5.67 -2.30 13.86"}, {"state": "the surface with 1 hfac on its Hf atom and 1 F fewer", "formula": "Hf₂₆C₅HO₂₈F₅₇", "other_starts_relaxed_by_dft_lie_higher_by_eV": [0.34, 0.43, 0.47, 0.48], "bonded_neighbours_Å": {"Hf58": "F13 2.01, F28 2.05, F46 2.14, F25 2.20, O88 2.09, O116 2.09, O104 2.13"}, "bonds_that_tie_it_to_the_surface_Å": {"Hf58": [2.01, 2.05, 2.09, 2.14, 2.2]}, "ligands'_bonds_to_metal_atoms_Å": ["hfac: O104–Hf58 2.13, O116–Hf58 2.09"], "rise_from_its_starting_place_Å": 0.0, "bader_charges_e": {"Hf58": 2.83, "O104": -1.22, "O116": -1.22, "sum over the ligands": -0.64}, "gap_eV": {"r²SCAN+rVV10": 3.47, "HSE06-D3(BJ)": 4.4}, "band_edges_from_the_vacuum_eV": {"r²SCAN+rVV10": {"highest_filled": -8.08, "lowest_empty": -4.61}, "HSE06-D3(BJ)": {"highest_filled": -8.68, "lowest_empty": -4.28}}, "dipole_e_Å": 0.34, "positions_Å": "F13 4.37 -0.54 15.22; F25 4.88 -2.58 16.40; F28 6.76 0.85 15.08; F46 8.09 -1.54 14.58; Hf58 6.27 -1.07 15.60; O88 5.75 -2.35 14.04; O104 7.43 -2.39 16.80; C105 7.41 -2.66 18.03; C106 8.23 -3.88 18.48; F107 8.66 -4.58 17.45; F108 9.28 -3.47 19.21; F109 7.47 -4.66 19.26; C110 6.75 -1.92 19.02; C111 6.10 -0.74 18.68; C112 5.46 0.14 19.76; F113 6.03 1.34 19.77; F114 5.60 -0.40 20.98; F115 4.16 0.28 19.51; O116 6.00 -0.26 17.51; H117 6.79 -2.24 20.04"}, {"state": "Hhfac", "formula": "C₅H₂O₂F₆", "bonded_neighbours_Å": {"H1": "O14 1.01"}, "bader_charges_e": {"H1": 0.65, "O14": -1.16}}, {"state": "HF", "formula": "HF", "bonded_neighbours_Å": {"H1": "F2 0.92"}, "bader_charges_e": {"H1": 0.72, "F2": -0.72}}, {"state": "the surface without its Hf atom and 4 F", "formula": "Hf₂₅O₂₆F₄₈", "other_starts_relaxed_by_dft_lie_higher_by_eV": [0.02, 0.18, 0.25, 0.31], "bonded_neighbours_Å": {"O84": "Hf52 2.00, Hf49 2.10, Hf50 2.25", "F23": "Hf49 1.91", "Hf52": "F45 1.90, F11 2.25, O84 2.00, O91 2.01, O81 2.18, O86 2.30", "F26": "Hf61 1.88", "Hf49": "F23 1.91, F5 2.12, O99 2.01, O85 2.07, O84 2.10, O98 2.19", "Hf61": "F26 1.88, F47 2.04, F34 2.06, F6 2.07, F33 2.09, F9 2.13, F17 2.20", "F44": "Hf70 1.89", "Hf54": "O81 2.01, O96 2.01, O99 2.02, O94 2.08, F24 2.04, F36 2.16"}, "gap_eV": {"r²SCAN+rVV10": 5.14, "HSE06-D3(BJ)": 6.32}, "dipole_e_Å": -0.27, "positions_Å": "F23 4.69 -2.60 16.43; F26 7.35 1.70 15.04; F44 -0.54 -2.48 16.90; Hf49 3.75 -2.59 14.77; Hf52 7.45 -3.10 13.52; Hf54 4.78 -5.40 12.50; Hf61 6.44 1.83 13.40; O84 5.61 -2.37 13.82"}, {"state": "HfF₃(hfac)", "formula": "HfC₅HO₂F₉", "other_starts_relaxed_by_dft_lie_higher_by_eV": [0.0], "bonded_neighbours_Å": {"Hf1": "F4 1.89, F3 1.89, F2 1.90, O17 2.11, O5 2.18"}, "bader_charges_e": {"Hf1": 2.79, "F2": -0.7, "F3": -0.69, "F4": -0.69, "O5": -1.22, "O17": -1.23}, "homo_lumo_gap_eV": {"r²SCAN+rVV10": 3.58, "HSE06-D3(BJ)": 4.43}, "positions_Å": "Hf1 10.04 11.25 8.16; F2 9.08 12.62 9.05; F3 9.76 11.74 6.36; F4 11.80 11.60 8.76; O5 10.71 9.30 7.46; C6 10.38 8.11 7.67; C7 11.19 7.07 6.89; F8 12.49 7.19 7.19; F9 11.04 7.28 5.58; F10 10.81 5.82 7.17; C11 9.35 7.70 8.52; C12 8.62 8.64 9.22; C13 7.49 8.21 10.16; F14 7.35 6.88 10.20; F15 7.75 8.64 11.40; F16 6.34 8.74 9.76; O17 8.78 9.90 9.17; H18 9.13 6.65 8.64"}, {"state": "HfF₄", "formula": "HfF₄", "bonded_neighbours_Å": {"Hf1": "F5 1.89, F2 1.89, F4 1.89, F3 1.89"}, "bader_charges_e": {"Hf1": 2.78, "F5": -0.69}}]}, "run_times": ["r²SCAN+rVV10 relaxation in our DFT code, with the learned potential PET-MAD choosing the steps, 19 runs (99 to 117 atoms): 48 to 323 s each on 16 vCPUs (AMD EPYC, AMD EPYC 9755, Intel Xeon, Intel Xeon 6975P-C).", "r²SCAN+rVV10 single point in our DFT code, with a search for lower electronic states, 19 runs (99 to 117 atoms): 113 to 368 s each on 16 vCPUs (AMD EPYC, AMD EPYC 9755, Intel Xeon).", "search for low forms with the learned potential PET-MAD and D3(BJ), 5 runs (99 to 117 atoms): 1,217 to 4,129 s each on 16 vCPUs (AMD EPYC, Intel Xeon).", "search for low forms with the learned potential PET-MAD and D3(BJ) (104 atoms): 1,740 s on 32 vCPUs (AMD EPYC).", "rev-vdW-DF2 single point in our DFT code, with a search for lower electronic states, 4 runs (99 to 117 atoms): 53 to 206 s each on 16 vCPUs (AMD EPYC, AMD EPYC 9755).", "RPBE single point in our DFT code, with a search for lower electronic states, 4 runs (99 to 117 atoms): 50 to 140 s each on 16 vCPUs (AMD EPYC, AMD EPYC 9755, Intel Xeon).", "HSE06-D3(BJ) single point in our DFT code, with a search for lower electronic states, 2 runs (104 to 117 atoms): 24 to 29 s each on one H100.", "ωB97M-V single point in our DFT code, with a search for lower electronic states, 2 runs (104 to 117 atoms): 55 to 87 s each on one H100.", "search for a molecule's low forms with the learned potential OrbMol-v2, 4 runs (2 to 18 atoms): 16 to 82 s each on 8 vCPUs (AMD EPYC, Intel Xeon).", "r²SCAN+rVV10 relaxation of a molecule in our DFT code, with the learned potential OrbMol-v2 choosing the steps, 5 runs (2 to 18 atoms): 12 to 83 s each on 16 vCPUs (AMD EPYC).", "r²SCAN+rVV10 single point of a molecule in our DFT code, with a search for lower electronic states, 3 runs (15 to 18 atoms): 29 to 59 s each on 16 vCPUs (AMD EPYC).", "rev-vdW-DF2 single point of a molecule in our DFT code, with a search for lower electronic states, 2 runs (15 to 18 atoms): 20 to 29 s each on 16 vCPUs (AMD EPYC).", "RPBE single point of a molecule in our DFT code, with a search for lower electronic states, 2 runs (15 to 18 atoms): 13 to 22 s each on 16 vCPUs (AMD EPYC).", "HSE06-D3(BJ) single point of a molecule in our DFT code, with a search for lower electronic states, 3 runs (5 to 18 atoms): 11 to 19 s each on one H200.", "ωB97M-V single point of a molecule in our DFT code, with a search for lower electronic states, 2 runs (15 to 18 atoms): 22 to 31 s each on one H200.", "r²SCAN+rVV10 single point of a molecule in our DFT code, with a search for lower electronic states, 2 runs (2 to 5 atoms): 32 to 57 s each on 8 vCPUs (AMD EPYC).", "rev-vdW-DF2 single point of a molecule in our DFT code, with a search for lower electronic states, 2 runs (2 to 5 atoms): 18 to 22 s each on 8 vCPUs (AMD EPYC).", "RPBE single point of a molecule in our DFT code, with a search for lower electronic states, 2 runs (2 to 5 atoms): 9 to 11 s each on 8 vCPUs (AMD EPYC).", "HSE06-D3(BJ) single point of a molecule in our DFT code, with a search for lower electronic states (2 atoms): 19 s on 8 vCPUs (AMD EPYC).", "ωB97M-V single point of a molecule in our DFT code, with a search for lower electronic states (2 atoms): 66 s on 8 vCPUs (AMD EPYC).", "HSE06-D3(BJ) single point in our DFT code, with a search for lower electronic states, 2 runs (99 atoms): 599 to 848 s each on 16 vCPUs (AMD EPYC, Intel Xeon).", "ωB97M-V single point in our DFT code, with a search for lower electronic states, 2 runs (99 atoms): 1,665 to 1,842 s each on 16 vCPUs (AMD EPYC).", "ωB97M-V single point of a molecule in our DFT code, with a search for lower electronic states (5 atoms): 17 s on one H100."]}